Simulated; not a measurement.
{"formula": "Al4SiC4", "space_group": "P6_3mc", "property": "point defect", "of": {"defect": "Si on Al's site", "site": ["Al", "2a", 0, 0, 0]}, "method": {"name": "r²SCAN supercell at one k-point, searched from several starting structures in PBEsol, corrected for its size, and set against HSE06's band edges", "program": "VASP 6.6.1, with our DFT code for the band edges and the permittivity, and pydefect 0.10.1 for the correction", "known_error": "This sort of defect wasn't checked systematically, but donors' levels deeper than 0.1 eV were 0.4 eV from measured ones on average, and anion vacancies' 0.6 eV; formation energies were 0.5 eV off for Schottky and Frenkel pairs, nearly all in halides, and a like calculation of neutral oxygen vacancies was 0.8 eV off."}, "notes": ["Aligned by the mean electrostatic potential, HSE06's valence-band top lies 0.50 eV below r²SCAN's, and its conduction-band bottom 0.03 eV below r²SCAN's, whose gap is 1.47 eV with the supercell's settings. Unless it is said below, a deep level stays put while those edges move, so its depth changes by that edge's shift.", "Only the nearest neighbours are listed, so longer bonds may be left out.", "The remaining notes are on the crystal's structure and ground state.", "The gap in r²SCAN is typically 20 to 30% too narrow, by our tests."], "caution": "Some of these results are doubtful; see the notes after them.", "values": {"host_band_gap_eV": 1.94, "stable_charges": [1, 0], "further_charges_may_be_stable": true, "transition_levels": [{"charges": "+1/0", "above_valence_band_eV": 1.91, "below_conduction_band_eV": 0.02, "kind": "shallow donor"}], "formation_energy_with_fermi_level_at_valence_band_top_eV": {"+1": -1.32, "0": 0.59}, "formation_energy_with_fermi_level_in_mid_gap_eV": -0.36, "growth_for_these_energies": {"favours_the_defect": "most", "chemical_potentials_from_elements_at_0_K_eV": {"Si": -0.09, "Al": 0.0}, "in_equilibrium_with": ["the phases into which the crystal would decompose, in its place", "elemental Al", "solid Al₄C₃ from the Materials Project", "solid SiC from the Materials Project"]}, "opposite_growth": {"chemical_potentials_from_elements_at_0_K_eV": {"Si": -0.6, "Al": -0.39}, "in_equilibrium_with": ["the phases into which the crystal would decompose, in its place", "elemental C", "solid Al₄C₃ from the Materials Project", "solid SiC from the Materials Project"], "adds_to_formation_energy_eV": 0.13}}, "structure": {"cell": {"a": 3.276, "c": 21.689}, "sites": [["Al", "2a", 0, 0, 0], ["Al", "2b", "1/3", "2/3", 0.0849], ["Al", "2b", "1/3", "2/3", 0.3035], ["Al", "2b", "1/3", "2/3", 0.8956], ["Si", "2a", 0, 0, 0.1858], ["C", "2a", 0, 0, 0.1], ["C", "2a", 0, 0, 0.3488], ["C", "2b", "1/3", "2/3", 0.2132], ["C", "2b", "1/3", "2/3", 0.9836]], "relaxed_in": "r²SCAN", "starting_structure": "a measured one from the Crystallography Open Database"}, "ground_state": {"method": "r²SCAN", "program": "our DFT code", "energy_above_hull_meV_per_atom": 51, "magnetic_order": "none"}, "notes_on_the_results": {"notes": ["Charges from +1 to −1 were calculated, in a supercell of 126 atoms whose images lie 8.7 Å apart. There, at one mean-value k-point, away from Γ, VASP relaxed twelve defect structures with PBEsol, and then, with r²SCAN, the best at each charge that the defect held. A relaxation stops, often at its first step in the second functional, once it is predicted to gain under 4 meV more in the first or 8 meV in the second, and that gain is counted. One that runs out of steps may have up to 50 meV left. The size correction (after Kumagai and Oba) uses a static permittivity of 13.6 to 16.2 by axis. Of three sites it is on the one that is lowest at a charge of +1, by 0.01 and 1.64 eV in PBEsol. Its other charges were started only there, and on another site its levels may differ. Of the four sites that Al has, only three were calculated.", "The level (+1/0) is shallow: no deeper state of its electron was found by a search that began in PBEsol, and a hydrogen-like model with a calculated band mass of 0.34 free-electron masses binds it by roughly 0.022 eV.", "At a charge of +1, it has 4 C at 1.83 to 2.02 Å, where Al had 4 C at 1.92 to 2.17 Å.", "These energies put the crystal 51 meV per atom above its competing phases of other formulas, so it is taken as level with them, which narrows the chemical potentials' range or fixes them.", "At a charge of −1 the extra electrons spread widely from each of the search's usual starting structures that settled in PBEsol, whose conduction band lies too low. So four distorted starting structures were relaxed again at a k-point where that band lies 1.12 eV higher. None gave a settled structure with those electrons localised in the gap. A DX centre isn't ruled out.", "With the Fermi level less than 1.32 eV above the valence-band top its energy is below zero, so it would form until it had pushed the Fermi level back. No growth is in equilibrium with so unstable a crystal. Its own atoms' chemical potentials are on average 0.05 eV higher than those that are used, and one element's may be many times that, which would shift the formation energies, but not the levels.", "The remaining notes are on the crystal's structure and ground state.", "Learned potentials relaxed some other structures of this formula and put them higher, and DFT didn't calculate them, so one may still be lower."]}, "run_times": {"this_property": ["Our DFT code, r²SCAN single point (18 atoms, 98 k-points): 9 s on 4 vCPUs (Intel Xeon).", "Our DFT code, HSE06 single point (18 atoms, 128 k-points): 42 s on 16 vCPUs (AMD EPYC).", "Our DFT code, r²SCAN single point with band energies (18 atoms, 162 k-points, bands at 4 k-points): 12 s on 4 vCPUs (AMD EPYC).", "Our DFT code, r²SCAN DFPT Γ-point phonons, permittivity and Born charges with their ground state (18 atoms, 128 k-points, further k-points of its own for the field's response): 30 s on 16 vCPUs (AMD EPYC).", "pydefect, finite-size charge corrections, 11 runs: 2 to 4 s each on 4 vCPUs (AMD EPYC), summing to 33 s.", "Its runs, timed or not, include those on the perfect crystal, and any on an element, but not those behind its hull of competing phases."]}}